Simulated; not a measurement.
{"series": "Knocking atoms off bare Al(100), then modified (added F: 16 in the cell, or 12.6 per nm²), along the normal", "what_changes": "the kicked atoms", "about": "These values are gathered from the members' own records, and the series may have further members that aren't given here. A pair of members is compared in the methods that have both. The methods disagree on it if two put it in opposite orders, each by more than any stated margin, and it's otherwise too close to tell if one is within that margin. Signs are counted likewise. A percentage is null where the mean size is within the margin. Agreement between methods doesn't show that they're right.", "quantities": [{"quantity": "the least kick that takes it off, in eV", "methods_and_checks": ["Molecular dynamics in r²SCAN in VASP, on few k-points, with each threshold found to within 3%. Where surfaces are compared, each has one site, chosen for its few bonds to the host, and beside a foreign atom if any is. It needn't be the easiest site. A group's atoms all get the same velocity, and the threshold for a recoil of just one of them could be quite different. A sample was searched again in other functionals. Three thresholds in r²SCAN were checked against electron-beam damage. A threshold's largest part is the energy to free an atom, which was checked by 24 elements' cohesive energies, without zero-point or spin–orbit terms. In r²SCAN those are a mean of 0.36 eV (6%) off, and the differences between elements 0.51 eV (25%), of which 94% have the right sign. The three thresholds meet the marks that were set beforehand, but those differences miss theirs, of 20%, so a comparison between elemental solids is rough."], "members": [{"member": "Al from atom 42, with 8 bonds to Al and F", "note": "It probably has to squeeze past another atom.", "r²SCAN": 12.8}, {"member": "AlF from atom 42, with 8 bonds to Al and F", "note": "It probably has to squeeze past another atom.", "r²SCAN": 13.1}, {"member": "F from atom 46, with 2 bonds to Al", "note": "Its own record lists doubts.", "r²SCAN": 9.4}]}, {"quantity": "the frozen removal energy, in eV", "methods_and_checks": ["In VASP, on few k-points. The energy to take the kicked atoms far away with every atom frozen, theirs and the slab's, as single points on the r²SCAN structure. The slab and the free atoms are each neutral, and each the lowest that a few starting spins led to. The other methods start from r²SCAN's electronic states, and only rVV10 has long-range dispersion. Nothing relaxes, so it's more than a desorption energy. It can't be measured."], "members": [{"member": "Al from atom 42, with 8 bonds to Al and F", "r²SCAN": 12.72, "r²SCAN+rVV10": 12.9, "PBEsol": 12.16, "RPBE": 10.62}, {"member": "AlF from atom 42, with 8 bonds to Al and F", "r²SCAN": 9.7, "r²SCAN+rVV10": 9.96, "PBEsol": 9.03, "RPBE": 7.4}, {"member": "F from atom 46, with 2 bonds to Al", "note": "Its own record lists doubts.", "r²SCAN": 7.95, "r²SCAN+rVV10": 8.0, "PBEsol": 8.05, "RPBE": 7.35}], "agreement": {"margin": 0.1, "all methods": {"on_each_member's_sign": {"agree": 3, "disagree": 0}, "on_each_pair's_order": {"agree": 2, "disagree": 0, "too_close_to_tell": 1}}, "r²SCAN+rVV10 against r²SCAN": {"on_each_member's_sign": {"agree": 3, "disagree": 0}, "on_each_pair's_order": {"agree": 3, "disagree": 0}, "mean_difference": 0.163, "mean_absolute_difference_as_percent_of_the_mean_size": 1.6, "mean_absolute_difference_in_changes_between_members_as_percent_of_their_mean_size": 4.4}, "PBEsol against r²SCAN": {"on_each_member's_sign": {"agree": 3, "disagree": 0}, "on_each_pair's_order": {"agree": 3, "disagree": 0}, "mean_difference": -0.377, "mean_absolute_difference_as_percent_of_the_mean_size": 4.4, "mean_absolute_difference_in_changes_between_members_as_percent_of_their_mean_size": 16.1}, "RPBE against r²SCAN": {"on_each_member's_sign": {"agree": 3, "disagree": 0}, "on_each_pair's_order": {"agree": 2, "disagree": 0, "too_close_to_tell": 1}, "mean_difference": -1.67, "mean_absolute_difference_as_percent_of_the_mean_size": 16.5, "mean_absolute_difference_in_changes_between_members_as_percent_of_their_mean_size": 35.6}}}]}